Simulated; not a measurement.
{"formula": "ZrFeIr4Zn2", "space_group": "P4/mmm", "property": "Mössbauer parameters", "of": {"nucleus": "193Ir"}, "method": {"name": "r²SCAN", "program": "dft", "known_error": "These runs use the DFT code's usual PAW data, as the ground state did."}, "notes": ["The hyperfine field rests on the calculated magnetic order, leaves out its orbital and dipolar parts, which can be as large, and isn't given as a value. It has hardly been tested at this nucleus, and may be several times off.", "Spin–orbit coupling is left out, which can move the gradients at and beside Ir. In our tests it moved some heavy elements' by next to nothing, and Bi's in Bi₂Se₃ by over half.", "The gradients are those of the magnetic state, whose order, uneven filling of the orbitals or slight distortion can give a site a gradient or an asymmetry that the structure's symmetry forbids.", "The remaining notes are on the crystal's structure and ground state.", "r²SCAN puts the magnetic metals Cr, Fe and Co too low in energy beside many of their compounds, so one that has been made can seem unstable, most of all where that element is among its competing phases.", "r²SCAN can give a metal moments that are too large, or that the real one lacks, and can choose the wrong order."], "values": {"sites": {"Ir": {"isomer_shift_mm_per_s": -0.34, "quadrupole_splitting_mm_per_s": -0.65, "Vzz_1e21_V_per_m2": -3.97, "asymmetry": 0.59, "Vzz_axis": "at right angles to c", "contact_hyperfine_field_T": null}}}, "structure": {"cell": {"a": 4.324, "c": 6.217}, "sites": [["Zr", "1a", 0, 0, 0], ["Fe", "1d", 0.5, 0.5, 0.5], ["Ir", "4i", 0, 0.5, 0.2659], ["Zn", "1b", 0, 0, 0.5], ["Zn", "1c", 0.5, 0.5, 0]], "relaxed_in": "r²SCAN", "starting_structure": "a calculated one from the Open Quantum Materials Database"}, "ground_state": {"method": "r²SCAN", "program": "dft", "energy_above_hull_meV_per_atom": 33, "magnetic_order": "ferromagnetic"}, "notes_on_the_results": {"notes": ["The parameters are for atoms at rest. Velocities are for the γ ray of 73 keV. The splitting has the sign of eQVzz, for the ground level's tabulated quadrupole moment Q of +751 mb (Stone, IAEA, INDC(NDS)-0833, 2021).", "At Ir the calculation gives a contact hyperfine field of −53.0 T, counted as positive along the crystal's net spin moment.", "By Löwdin's projections in the DFT code, Ir's d orbitals hold 8.23 electrons, and dxy + dx²−y² − (dxz + dyz)/2 − dz² is 0.00, with z along the axis of Vzz. These counts move charge from anions to cations, so they compare only between sites with like neighbours, and to about 0.03 electron. A positive imbalance makes Vzz more positive, but uneven p orbitals, which aren't counted, often outweigh it.", "The isomer shift is against Ir metal, from the density at the nucleus by a straight line that is fitted to the measured shifts of 7 sites. So few sites make the known error itself unsure, and five of them are complex ions, which we calculated in salts of our own choice."]}, "run_times": {"this_property": ["r²SCAN single point with electric field gradients (8 atoms, 3,388 k-points, spin-polarised): 45 s on 16 vCPUs (Intel Xeon).", "r²SCAN single point with electric field gradients on a coarser k-mesh as a check (8 atoms, 1,620 k-points, spin-polarised): 2.1 min on 4 vCPUs (Intel Xeon).", "r²SCAN single point (8 atoms, 720 k-points, spin-polarised): 47 s on 4 vCPUs (AMD EPYC).", "Together these used 24 vCPU-minutes."]}}